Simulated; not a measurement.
{"formula": "C12H36AgBiI12N4", "space_group": "P-1", "property": "surface energy and band edges", "of": {"face": "(1 0 0)", "terminations": ["H, with H at 0.20 Å and I at 0.48 Å beneath it as cut", "H, with HI at 0.74 Å and H at 0.84 Å beneath it as cut"]}, "method": {"name": "r²SCAN+rVV10 on a slab", "program": "dft"}, "notes": ["The cut isn't flat, but goes round some atoms.", "The slab's two sides differ, so its energy and stress are their means, and any pair of numbers is in the order of the terminations.", "The slab is bare and stoichiometric. A learned potential (PET-OMat) chose its cut.", "The values leave out spin–orbit coupling.", "The remaining notes are on the crystal's structure and ground state.", "r²SCAN+rVV10 puts Cu's and Ag's filled d levels too high, so such a compound's gap is typically 0.6 to 1.1 eV too narrow, and can close.", "With spin–orbit coupling a gap in r²SCAN+rVV10 is usually too narrow, so it needn't be nearer the real one than the gap without."], "caution": "Some of these results are doubtful; see the notes after them.", "values": {"mean_surface_energy_J_per_m2": null, "ionisation_energy_eV": null, "electron_affinity_eV": null}, "structure": {"cell": {"a": 8.63, "b": 9.34, "c": 12.122, "alpha": 90.06, "beta": 95.14, "gamma": 90.77}, "sites": [["Ag", "1a", 0, 0, 0], ["Bi", "1e", 0.5, 0.5, 0], ["C", "2i", 0.0341, 0.5883, 0.3389], ["C", "2i", 0.0861, 0.4767, 0.259], ["C", "2i", 0.1762, 0.6601, 0.3985], ["C", "2i", 0.3209, 0.1666, 0.6331], ["C", "2i", 0.4142, 0.9967, 0.7812], ["C", "2i", 0.4533, 0.0716, 0.676], ["N", "2i", 0.0515, 0.5968, 0.8006], ["N", "2i", 0.4536, 0.0954, 0.1763], ["H", "2i", 0.0179, 0.6829, 0.8452], ["H", "2i", 0.0368, 0.4641, 0.6019], ["H", "2i", 0.038, 0.3317, 0.7063], ["H", "2i", 0.1117, 0.5275, 0.8545], ["H", "2i", 0.1269, 0.6344, 0.746], ["H", "2i", 0.1536, 0.5242, 0.1961], ["H", "2i", 0.1549, 0.3938, 0.3026], ["H", "2i", 0.2353, 0.7311, 0.3443], ["H", "2i", 0.2137, 0.1077, 0.6086], ["H", "2i", 0.2583, 0.5846, 0.4383], ["H", "2i", 0.2998, 0.2517, 0.6912], ["H", "2i", 0.3115, 0.9273, 0.7677], ["H", "2i", 0.3473, 0.0431, 0.1744], ["H", "2i", 0.3946, 0.0732, 0.8464], ["H", "2i", 0.4481, 0.186, 0.2244], ["H", "2i", 0.4406, 0.864, 0.3057], ["H", "2i", 0.4699, 0.1314, 0.098], ["H", "2i", 0.4767, -0.0079, 0.6135], ["I", "2i", 0.0502, 0.0234, 0.2235], ["I", "2i", 0.1124, 0.7958, 0.5318], ["I", "2i", 0.2029, 0.3081, 0.9766], ["I", "2i", 0.3006, 0.7687, 0.0286], ["I", "2i", 0.3808, 0.2762, 0.4855], ["I", "2i", 0.4591, 0.5419, 0.7471]], "relaxed_in": "r²SCAN+rVV10", "starting_structure": "a measured one from the Crystallography Open Database", "slab": {"atoms": 198, "thickness_A": 25.8, "surface_cell": {"a": 9.34, "b": 12.12, "gamma": 90.1}}}, "ground_state": {"method": "r²SCAN+rVV10", "program": "dft", "energy_above_hull_meV_per_atom": 63, "magnetic_order": "none"}, "notes_on_the_results": {"notes": ["As cut, the slab has an electric field inside, from a polar cut or from charge that passes between its sides, and it wasn't relaxed. Another termination of this face needn't have one. Such a field tilts a slab's levels, and makes its energy depend on its thickness. So its figures are unreliable, and none is given as a value.", "The cut breaks 0.9 Ag–I (3.39 Å) and 0.9 Bi–I (3.10 Å) bonds per nm², besides 0.9 H–I (2.69 Å) contacts, for the two new faces together.", "The remaining notes are on the crystal's structure and ground state.", "The ground state's band edges weren't searched for again with spin–orbit coupling, so its gap with that may be too wide."], "on_the_method": {"known_error": "None applies, since it gives no value."}}, "run_times": {"this_property": ["The learned potential PET-OMat, first guess at the structure, which DFT may not use (66 atoms): 28 s on 4 vCPUs (Intel Xeon).", "The learned potential PET-OMat, screening and relaxations of candidate slabs, 10 runs: from 7 s (at most 128 atoms) to 26 min (at most 200 atoms, 13 faces) on 16 vCPUs, summing to 52 min.", "r²SCAN+rVV10 relaxation in a fixed cell, 4 runs (4 k-points, cell with vacuum): from 42 s (66 atoms, 6 steps) to 5.6 min (198 atoms, 8 steps) on 16 vCPUs (Intel Xeon), summing to 13 min.", "r²SCAN+rVV10 single point, 23 runs: from 13 s (66 atoms, 20 k-points) to 12 min (198 atoms, 30 k-points, cell with vacuum) on 16 vCPUs, summing to 60 min.", "r²SCAN+rVV10 single point with band energies, 4 runs: from 15 s (66 atoms, 8 k-points, bands at 1 k-point) to 4.7 min (198 atoms, 4 k-points, bands at 14 k-points, cell with vacuum) on 16 vCPUs (Intel Xeon), summing to 7.0 min.", "HSE06 single point with band energies (66 atoms, 6 k-points, bands at 5 k-points): 62 s on 32 vCPUs (Intel Xeon).", "HSE06 single point, 2 runs (cell with vacuum): 67 s (132 atoms, 1 k-point) and 97 s (66 atoms, 4 k-points) on 16 vCPUs.", "Together these used 37 vCPU-hours.", "These runs were for 7 cuts of its faces together."]}}